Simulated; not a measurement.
{"formula": "Tm6UO12", "space_group": "R-3", "property": "Bader charges", "method": {"name": "r²SCAN, with Bader's analysis of the density", "program": "our DFT code", "known_error": "In our tests on ten compounds of lanthanides with 4f in the core, our DFT code's charge on the lanthanide was 0.03 to 0.08 e higher than VASP's, and no other element's differed by more."}, "notes": ["Sites are numbered by element in the order of the structure's list, and are given only where an element's atoms differ by 0.05 e or more.", "A Bader charge is not an oxidation state: in a salt it's usually smaller, and in an alloy it also counts how the atoms share the space.", "Our own script averages the atoms' charges, and gives any maximum of the density on a bond between two like atoms of a non-metal or metalloid to those atoms.", "The values leave out spin–orbit coupling.", "The remaining notes are on the crystal's structure and ground state.", "Tm is calculated as trivalent, with its 4f electrons held in the core, so their moment and levels are left out. Its PAW file is pslibrary's, regenerated with an added f projector that was set by agreement with VASP.", "Tm's empty 4f level may really lie below the conduction band, and narrow the gap.", "Where empty 5f levels set the gap, that in r²SCAN can be far narrower than a hybrid functional's, and we haven't tested it against measurement.", "With spin–orbit coupling a gap in r²SCAN is usually too narrow, so it needn't be nearer the real one than the gap without.", "The ground state's values with spin–orbit coupling are our DFT code's without it, plus the changes that VASP finds in r²SCAN, since our DFT code can't add it with our PAW files that hold 4f electrons in the core."], "caution": "The crystal's structure or ground state is in some doubt; see the notes after the results.", "values": {"mean_charges_e": {"Tm": 2.2, "U": 2.98, "O": -1.35}, "charges_of_unlike_sites_e": {"O1": -1.43, "O2": -1.27}, "mean_basin_volumes_Å3": {"Tm": 12.3, "U": 14.3, "O": 13.8}}, "structure": {"cell": {"a": 9.787, "c": 9.18}, "sites": [["Tm", "18f", 0.0356, 0.2499, 0.6403], ["U", "3a", 0, 0, 0], ["O", "18f", 0.029, 0.2187, 0.3964], ["O", "18f", 0.0331, 0.1976, 0.8851]], "relaxed_in": "r²SCAN", "starting_structure": "a calculated one from the Open Quantum Materials Database"}, "ground_state": {"method": "r²SCAN", "program": "our DFT code", "energy_above_hull_meV_per_atom": 0, "magnetic_order_without_4f_moments": "none"}, "notes_on_the_results": {"notes": ["The remaining notes are on the crystal's structure and ground state.", "The ground state's band edges weren't searched for again with spin–orbit coupling, so its gap with that may be too wide."]}, "run_times": {"this_property": ["Our DFT code, r²SCAN single point with Bader charges (19 atoms, 160 k-points): 29 s on 4 vCPUs (AMD EPYC)."]}}